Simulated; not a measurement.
{"formula": "Cs2YPaSe4", "space_group": "P2/m", "property": "magnetic ground state among collinear orders", "method": {"name": "r²SCAN+rVV10", "program": "dft", "known_error": "On compounds of Ce, Yb and the actinides in our tests, it told rightly whether a magnet has a net moment or is an antiferromagnet in 29 of 41, and gave moments to 30 of 43 that have no magnetic order. Its competing phases and elements may have used any of our builds. Put on one zero, their energies agreed within 0.13 meV per atom in nine of ten, but about one magnetic run in fifty ended in another state."}, "notes": ["The moments are spins alone, and a site's is that within a sphere whose radius is about 0.4 of its atom's shortest bond.", "The values with spin–orbit coupling rest on a further run, with no atom moved and the spins started along c. All the others leave it out.", "Few compounds of Pa have been made, so a missing competing phase is likelier than usual.", "A partly filled 5f shell has several states in r²SCAN, and a calculation can end in one that is up to 0.1 eV per atom above the lowest, with another gap and another ranking of the magnetic orders.", "The moments on protactinium are the spins alone, without the orbital moment, which opposes the spin and is usually as large or larger. The real moments on protactinium, and their order, may be quite different, or they may vanish.", "r²SCAN puts the filled 5f levels of protactinium too high and the empty ones too low, which can close a gap.", "r²SCAN+rVV10 can give a metal moments that are too large, or that the real one lacks, and can choose the wrong order."], "caution": "Some of these results are doubtful; see the notes after them.", "values": {"magnetic_order": "antiferromagnetic", "kind_of_order_is_decided_in_this_method": true, "net_moment_μB_per_formula_unit": 0.0, "site_moments_μB": {"Y": [0.05, -0.05], "Pa": [1.35, -1.35]}, "with_spin_orbit": {"sizes_of_spin_moments_μB": {"Pa": 1.22}}, "without_it_on_the_same_k_points": {"sizes_of_spin_moments_μB": {"Pa": 1.35}}, "list_of_orders": [{"order": "the ground state's order (spins opposed in none of the Pa–Pa pairs at 4.22 Å, none at 7.36 Å and all at 8.70 Å)", "energy_meV_per_magnetic_atom": -4.0}, {"order": "parallel spins", "energy_meV_per_magnetic_atom": 0}, {"order": "spins opposed in none of the Pa–Pa pairs at 4.22 Å, all at 7.36 Å and all at 8.70 Å", "energy_meV_per_magnetic_atom": 7.1}, {"order": "spins opposed in none of the Pa–Pa pairs at 4.22 Å, all at 7.36 Å and none at 8.70 Å", "energy_meV_per_magnetic_atom": 10.5}, {"order": "spins opposed in all of the Pa–Pa pairs at 4.22 Å, all at 7.36 Å and none at 8.70 Å", "energy_meV_per_magnetic_atom": 80}]}, "structure": {"cell": {"a": 7.363, "b": 4.218, "c": 8.705, "beta": 106.18}, "sites": [["Cs", "1a", 0, 0, 0], ["Cs", "1e", 0.5, 0.5, 0], ["Y", "1f", 0, 0.5, 0.5], ["Pa", "1g", 0.5, 0, 0.5], ["Se", "2m", 0.2264, 0, 0.6885], ["Se", "2n", 0.2652, 0.5, 0.3086]], "relaxed_in": "r²SCAN+rVV10", "starting_structure": "a calculated one from the Alexandria database"}, "ground_state": {"method": "r²SCAN+rVV10", "program": "dft", "energy_above_hull_meV_per_atom": 16}, "notes_on_the_results": {"notes": ["By their coarse meshes of k-points, the list's energies can be several meV off.", "Spins are parallel out to 8.49 Å, and opposed in all of the Pa–Pa pairs at 8.70 Å and in all at 9.67 Å. The spins form alternating (001) layers, 8.4 Å apart.", "This is the lowest state found from ten collinear starts. The list's distances and energies, per Pa, are from rougher runs with fewer k-points, on the structure relaxed from parallel spins. With the full k-points, and relaxed only where that promised a gain, this state lies 5.6 meV per Pa below parallel spins. Relaxing this order promised next to no gain, so its structure is the one to which the parallel start relaxed. The list leaves out further states, from +35 up."]}}